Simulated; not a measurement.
{"formula": "La6SbAs5", "space_group": "C2/m", "property": "electric field gradients and quadrupole couplings", "method": {"name": "r²SCAN+rVV10", "program": "dft", "known_error": "In our tests on 74 crystals, 83 quadrupole couplings of various elements lay typically 10% from the measured ones, and within 25% four times in five, though small ones can be far off."}, "notes": ["The gradients are for atoms at rest. Vzz is the tensor's principal value of largest size. A coupling is the size of eQVzz/h, for the isotope's tabulated quadrupole moment Q (Stone, IAEA, INDC(NDS)-0833, 2021). A site's number counts its element's sites in the structure's order.", "Spin–orbit coupling is left out, which can move the gradients at and beside Sb. In our tests it moved some heavy elements' by next to nothing, and Bi's in Bi₂Se₃ by over half."], "caution": "Some of these results are doubtful; see the notes after them.", "structure": {"cell": {"a": 7.641, "b": 13.228, "c": 7.636, "beta": 109.47}, "sites": [["La", "4i", 0.2574, 0, 0.745], ["La", "8j", 0.2439, 0.3287, 0.7457], ["Sb", "2a", 0, 0, 0], ["As", "2d", 0, 0.5, 0.5], ["As", "4g", 0, 0.3332, 0], ["As", "4h", 0, 0.1648, 0.5]], "relaxed_in": "r²SCAN+rVV10", "starting_structure": "a calculated one from the Alexandria database"}, "values": {"sites": {"La1": {"Vzz_1e21_V_per_m2": -1.24, "asymmetry": 0.04, "isotope": "139La", "quadrupole_coupling_size_MHz": 6.2, "highest_NQR_line_MHz": 1.33}, "La2": {"Vzz_1e21_V_per_m2": -1.21, "asymmetry": 0.04, "isotope": "139La", "quadrupole_coupling_size_MHz": 6.04, "highest_NQR_line_MHz": 1.29}, "Sb": {"Vzz_1e21_V_per_m2": 0.19, "asymmetry": 0.59, "isotope": "121Sb", "quadrupole_coupling_size_MHz": 2.54, "highest_NQR_line_MHz": 0.718}, "As1": {"Vzz_1e21_V_per_m2": -1.75, "asymmetry": 0.17, "Vzz_axis": "towards a neighbouring La", "isotope": "75As", "quadrupole_coupling_size_MHz": 13.2, "highest_NQR_line_MHz": 6.61}, "As2": {"Vzz_1e21_V_per_m2": 0.19, "asymmetry": 0.4, "Vzz_axis": "at 50° to its shortest bond (to La)", "isotope": "75As", "quadrupole_coupling_size_MHz": 1.41, "highest_NQR_line_MHz": 0.726}, "As3": {"Vzz_1e21_V_per_m2": 0.97, "asymmetry": 0.06, "Vzz_axis": "towards a neighbouring La", "isotope": "75As", "quadrupole_coupling_size_MHz": 7.29, "highest_NQR_line_MHz": 3.65}}}, "ground_state": {"method": "r²SCAN+rVV10", "program": "dft", "energy_above_hull_meV_per_atom": 14, "magnetic_order": "none"}, "notes_on_the_results": {"notes": ["At As2, a coarser mesh of k-points changes the gradient by 6%.", "By Löwdin's projections, As1's p orbital along the axis of Vzz holds 1.33 electrons, and the two across it 1.33 each on average; As2's p orbital along the axis of Vzz holds 1.33 electrons, and the two across it 1.33 each on average; As3's p orbital along the axis of Vzz holds 1.33 electrons, and the two across it 1.33 each on average. These counts move charge from anions to cations, so they compare only between sites with like neighbours, and to about 0.03 electron. In our tests an imbalance of under 0.2 electron followed the gradient poorly.", "At La1, La2 and Sb, a coarser mesh of k-points may change the gradient by up to a quarter, or by 0.04 × 10²¹ V/m² where it is small.", "The remaining notes are on the crystal's structure and ground state.", "The ground state's bands, in r²SCAN+rVV10, touch or overlap only slightly, and that functional can close a real gap."]}, "run_times": {"this_property": ["r²SCAN+rVV10 single point with electric field gradients, 2 runs (12 atoms): 20 s (294 k-points) and 55 s (576 k-points) on 16 vCPUs (Intel Xeon).", "r²SCAN+rVV10 single point (12 atoms, 294 k-points): 32 s on 16 vCPUs (Intel Xeon).", "Together these used 29 vCPU-minutes."]}}